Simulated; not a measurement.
{"series": "C on As in AlAs", "what_changes": "the dopant's concentration, and with it the shape of its ordered array", "about": "These values are gathered from the members' own records, and the series may have further members that aren't given here. A pair of members is compared in the methods that have both. The methods disagree on it if two put it in opposite orders, each by more than any stated margin, and it's otherwise too close to tell if one is within that margin. Signs are counted likewise. A percentage is null where the mean size is within the margin. Agreement between methods doesn't show that they're right.", "quantities": [{"quantity": "free electrons for each dopant, with holes negative", "methods_and_checks": ["Plane-wave PAW calculations in VASP 6.6.1 (our patched build) of ordered supercells with the undoped lattice, on r²SCAN's structures (with rVV10 in a layered host), with no spin–orbit coupling. Our own script unfolds their bands onto the host's."], "members": [{"member": "1.56% of the As sites (3.4×10²⁰ cm⁻³)", "r²SCAN": -1.0, "TASK": -1.0, "LAK": -1.0}, {"member": "3.12% of the As sites (6.8×10²⁰ cm⁻³)", "HSE06": -1.0, "r²SCAN": -1.0, "TASK": -1.0, "LAK": -1.0}, {"member": "6.25% of the As sites (1.4×10²¹ cm⁻³)", "HSE06": -1.0, "r²SCAN": -1.0, "TASK": -1.0, "LAK": -1.0}], "agreement": {"margin": 0.15, "all methods": {"on_each_member's_sign": {"agree": 3, "disagree": 0}, "on_each_pair's_order": {"agree": 0, "disagree": 0, "too_close_to_tell": 3}}, "TASK against r²SCAN": {"on_each_member's_sign": {"agree": 3, "disagree": 0}, "on_each_pair's_order": {"agree": 0, "disagree": 0, "too_close_to_tell": 3}, "mean_difference": 0.0, "mean_absolute_difference_as_percent_of_the_mean_size": 0.0, "mean_absolute_difference_in_changes_between_members_as_percent_of_their_mean_size": null}, "LAK against r²SCAN": {"on_each_member's_sign": {"agree": 3, "disagree": 0}, "on_each_pair's_order": {"agree": 0, "disagree": 0, "too_close_to_tell": 3}, "mean_difference": 0.0, "mean_absolute_difference_as_percent_of_the_mean_size": 0.0, "mean_absolute_difference_in_changes_between_members_as_percent_of_their_mean_size": null}, "HSE06 against r²SCAN": {"on_each_member's_sign": {"agree": 2, "disagree": 0}, "on_each_pair's_order": {"agree": 0, "disagree": 0, "too_close_to_tell": 1}, "mean_difference": 0.0, "mean_absolute_difference_as_percent_of_the_mean_size": 0.0, "mean_absolute_difference_in_changes_between_members_as_percent_of_their_mean_size": null}}}, {"quantity": "the change in the gap between the host's band edges, at the undoped lattice, in eV", "methods_and_checks": ["Plane-wave PAW calculations in VASP 6.6.1 (our patched build) of ordered supercells with the undoped lattice, on r²SCAN's structures (with rVV10 in a layered host), with no spin–orbit coupling. Our own script unfolds their bands onto the host's. None of these functionals has the carriers' dynamical screening, which narrows a real doped crystal's gap, and only the hybrid has part of their exchange. The gap's narrowing by carriers missed our check: for Si in β-Ga₂O₃ and Zn in GaAs, HSE06 gave only about 12% of that inferred from measurements, and the meta-GGAs about 5%. For 11 isovalent dopants in tetrahedral hosts and In₂O₃, HSE06's change of gap, with the lattice free, always had the measured sign, and a median error of 0.02 eV, or 18% (15 to 34% in the meta-GGAs). It missed our check on the differences between one host's dopants. The array's shape matters. For 147 dopants in two shapes of cell, scaled to one concentration, r²SCAN's change of gap differed by a median of 0.012 eV (28% of it), and for one in ten by over 0.04 eV, or more than its own size. The edges are the host's own, at Γ and at X, and each is the mean of any states that the dopant splits, at one k-point of the cell. Its own states, a split-off one or another valley may lie further into the gap."], "members": [{"member": "1.56% of the As sites (3.4×10²⁰ cm⁻³)", "r²SCAN": -0.015, "TASK": -0.019, "LAK": -0.016}, {"member": "3.12% of the As sites (6.8×10²⁰ cm⁻³)", "HSE06": -0.053, "r²SCAN": -0.031, "TASK": -0.036, "LAK": -0.031}, {"member": "6.25% of the As sites (1.4×10²¹ cm⁻³)", "HSE06": -0.129, "r²SCAN": -0.096, "TASK": -0.097, "LAK": -0.084}], "agreement": {"margin": 0.01, "all methods": {"on_each_member's_sign": {"agree": 3, "disagree": 0}, "on_each_pair's_order": {"agree": 3, "disagree": 0}}, "TASK against r²SCAN": {"on_each_member's_sign": {"agree": 3, "disagree": 0}, "on_each_pair's_order": {"agree": 3, "disagree": 0}, "mean_difference": -0.00333, "mean_absolute_difference_as_percent_of_the_mean_size": 7.0, "mean_absolute_difference_in_changes_between_members_as_percent_of_their_mean_size": 4.9}, "LAK against r²SCAN": {"on_each_member's_sign": {"agree": 3, "disagree": 0}, "on_each_pair's_order": {"agree": 3, "disagree": 0}, "mean_difference": 0.00367, "mean_absolute_difference_as_percent_of_the_mean_size": 9.2, "mean_absolute_difference_in_changes_between_members_as_percent_of_their_mean_size": 16.0}, "HSE06 against r²SCAN": {"on_each_member's_sign": {"agree": 2, "disagree": 0}, "on_each_pair's_order": {"agree": 1, "disagree": 0}, "mean_difference": -0.0275, "mean_absolute_difference_as_percent_of_the_mean_size": 43.3, "mean_absolute_difference_in_changes_between_members_as_percent_of_their_mean_size": 16.9}}}, {"quantity": "the change in the gap once the lattice is free, in eV", "methods_and_checks": ["Plane-wave PAW calculations in VASP 6.6.1 (our patched build) of ordered supercells with the undoped lattice, on r²SCAN's structures (with rVV10 in a layered host), with no spin–orbit coupling. Our own script unfolds their bands onto the host's. None of these functionals has the carriers' dynamical screening, which narrows a real doped crystal's gap, and only the hybrid has part of their exchange. The gap's narrowing by carriers missed our check: for Si in β-Ga₂O₃ and Zn in GaAs, HSE06 gave only about 12% of that inferred from measurements, and the meta-GGAs about 5%. For 11 isovalent dopants in tetrahedral hosts and In₂O₃, HSE06's change of gap, with the lattice free, always had the measured sign, and a median error of 0.02 eV, or 18% (15 to 34% in the meta-GGAs). It missed our check on the differences between one host's dopants. The array's shape matters. For 147 dopants in two shapes of cell, scaled to one concentration, r²SCAN's change of gap differed by a median of 0.012 eV (28% of it), and for one in ten by over 0.04 eV, or more than its own size. The edges are the host's own, at Γ and at X, and each is the mean of any states that the dopant splits, at one k-point of the cell. Its own states, a split-off one or another valley may lie further into the gap. To that is added the undoped host's change of gap, in r²SCAN, under the strain that would free the doped cell."], "members": [{"member": "1.56% of the As sites (3.4×10²⁰ cm⁻³)", "r²SCAN": -0.03, "TASK": -0.034, "LAK": -0.031}, {"member": "3.12% of the As sites (6.8×10²⁰ cm⁻³)", "HSE06": -0.082, "r²SCAN": -0.06, "TASK": -0.065, "LAK": -0.06}, {"member": "6.25% of the As sites (1.4×10²¹ cm⁻³)", "HSE06": -0.187, "r²SCAN": -0.154, "TASK": -0.155, "LAK": -0.142}], "agreement": {"margin": 0.01, "all methods": {"on_each_member's_sign": {"agree": 3, "disagree": 0}, "on_each_pair's_order": {"agree": 3, "disagree": 0}}, "TASK against r²SCAN": {"on_each_member's_sign": {"agree": 3, "disagree": 0}, "on_each_pair's_order": {"agree": 3, "disagree": 0}, "mean_difference": -0.00333, "mean_absolute_difference_as_percent_of_the_mean_size": 4.1, "mean_absolute_difference_in_changes_between_members_as_percent_of_their_mean_size": 3.2}, "LAK against r²SCAN": {"on_each_member's_sign": {"agree": 3, "disagree": 0}, "on_each_pair's_order": {"agree": 3, "disagree": 0}, "mean_difference": 0.00367, "mean_absolute_difference_as_percent_of_the_mean_size": 5.3, "mean_absolute_difference_in_changes_between_members_as_percent_of_their_mean_size": 10.5}, "HSE06 against r²SCAN": {"on_each_member's_sign": {"agree": 2, "disagree": 0}, "on_each_pair's_order": {"agree": 1, "disagree": 0}, "mean_difference": -0.0275, "mean_absolute_difference_as_percent_of_the_mean_size": 25.7, "mean_absolute_difference_in_changes_between_members_as_percent_of_their_mean_size": 11.7}}}, {"quantity": "the Fermi level's depth into the valence band, in eV", "methods_and_checks": ["Plane-wave PAW calculations in VASP 6.6.1 (our patched build) of ordered supercells with the undoped lattice, on r²SCAN's structures (with rVV10 in a layered host), with no spin–orbit coupling. Our own script unfolds their bands onto the host's. The rise of the absorption edge, or of the Fermi level over the valence edge, missed our check: for 10 donors in oxides and GaN, HSE06's was always above the measured one, by a median of 0.24 eV, or 82%, and the meta-GGAs' by 0.23 to 0.29 eV. It had the right order in 39 of the 41 pairs of one lab's samples that differ by over 0.05 eV. Between two shapes of cell, for 120 donors and acceptors in r²SCAN, the dopant's effect on the Fermi level differed by a median of 0.006 eV (2% of its depth), and for one in ten by over 0.04 eV (9%). Its effect on the mass differed by under 4% of the mass for nine in ten."], "members": [{"member": "1.56% of the As sites (3.4×10²⁰ cm⁻³)", "r²SCAN": 0.085, "TASK": 0.085, "LAK": 0.086}, {"member": "3.12% of the As sites (6.8×10²⁰ cm⁻³)", "HSE06": 0.138, "r²SCAN": 0.129, "TASK": 0.129, "LAK": 0.131}, {"member": "6.25% of the As sites (1.4×10²¹ cm⁻³)", "HSE06": 0.209, "r²SCAN": 0.201, "TASK": 0.204, "LAK": 0.205}], "agreement": {"margin": 0.03, "all methods": {"on_each_member's_sign": {"agree": 3, "disagree": 0}, "on_each_pair's_order": {"agree": 3, "disagree": 0}}, "TASK against r²SCAN": {"on_each_member's_sign": {"agree": 3, "disagree": 0}, "on_each_pair's_order": {"agree": 3, "disagree": 0}, "mean_difference": 0.001, "mean_absolute_difference_as_percent_of_the_mean_size": 0.7, "mean_absolute_difference_in_changes_between_members_as_percent_of_their_mean_size": 2.6}, "LAK against r²SCAN": {"on_each_member's_sign": {"agree": 3, "disagree": 0}, "on_each_pair's_order": {"agree": 3, "disagree": 0}, "mean_difference": 0.00233, "mean_absolute_difference_as_percent_of_the_mean_size": 1.7, "mean_absolute_difference_in_changes_between_members_as_percent_of_their_mean_size": 2.6}, "HSE06 against r²SCAN": {"on_each_member's_sign": {"agree": 2, "disagree": 0}, "on_each_pair's_order": {"agree": 1, "disagree": 0}, "mean_difference": 0.0085, "mean_absolute_difference_as_percent_of_the_mean_size": 5.2, "mean_absolute_difference_in_changes_between_members_as_percent_of_their_mean_size": 1.4}}}, {"quantity": "the holes' optical mass, in free electron masses", "methods_and_checks": ["Plane-wave PAW calculations in VASP 6.6.1 (our patched build) of ordered supercells with the undoped lattice, on r²SCAN's structures (with rVV10 in a layered host), with no spin–orbit coupling. Our own script unfolds their bands onto the host's. The masses missed our check against measured plasma energies: for 10 pairs of host and dopant, HSE06's median error was 32%, and the meta-GGAs' 19 to 34%. In HSE06, Mo in In₂O₃ got no mass, and counts as a miss. P in Ge was within 1%, Sn in In₂O₃ about 10% too light, C in GaAs 45% too heavy, and Nb in SrTiO₃ 65% too light. Two labs' masses for Al in ZnO themselves differ by a factor of 1.8. Between two shapes of cell, for 120 donors and acceptors in r²SCAN, the dopant's effect on the Fermi level differed by a median of 0.006 eV (2% of its depth), and for one in ten by over 0.04 eV (9%). Its effect on the mass differed by under 4% of the mass for nine in ten."], "members": [{"member": "1.56% of the As sites (3.4×10²⁰ cm⁻³)", "r²SCAN": 0.537, "TASK": 0.538, "LAK": 0.552}, {"member": "3.12% of the As sites (6.8×10²⁰ cm⁻³)", "HSE06": 0.526, "r²SCAN": 0.552, "TASK": 0.555, "LAK": 0.57}, {"member": "6.25% of the As sites (1.4×10²¹ cm⁻³)", "HSE06": 0.546, "r²SCAN": 0.576, "TASK": 0.571, "LAK": 0.592}], "agreement": {"margin": 0.04, "all methods": {"on_each_member's_sign": {"agree": 3, "disagree": 0}, "on_each_pair's_order": {"agree": 0, "disagree": 0, "too_close_to_tell": 3}}, "TASK against r²SCAN": {"on_each_member's_sign": {"agree": 3, "disagree": 0}, "on_each_pair's_order": {"agree": 0, "disagree": 0, "too_close_to_tell": 3}, "mean_difference": -0.000333, "mean_absolute_difference_as_percent_of_the_mean_size": 0.5, "mean_absolute_difference_in_changes_between_members_as_percent_of_their_mean_size": null}, "LAK against r²SCAN": {"on_each_member's_sign": {"agree": 3, "disagree": 0}, "on_each_pair's_order": {"agree": 0, "disagree": 0, "too_close_to_tell": 3}, "mean_difference": 0.0163, "mean_absolute_difference_as_percent_of_the_mean_size": 2.9, "mean_absolute_difference_in_changes_between_members_as_percent_of_their_mean_size": null}, "HSE06 against r²SCAN": {"on_each_member's_sign": {"agree": 2, "disagree": 0}, "on_each_pair's_order": {"agree": 0, "disagree": 0, "too_close_to_tell": 1}, "mean_difference": -0.028, "mean_absolute_difference_as_percent_of_the_mean_size": 5.0, "mean_absolute_difference_in_changes_between_members_as_percent_of_their_mean_size": null}}}, {"quantity": "the holes' optical mass over that of the undoped host's rigid bands with as many, less one, in %", "methods_and_checks": ["Plane-wave PAW calculations in VASP 6.6.1 (our patched build) of ordered supercells with the undoped lattice, on r²SCAN's structures (with rVV10 in a layered host), with no spin–orbit coupling. Our own script unfolds their bands onto the host's. Between two shapes of cell, for 120 donors and acceptors in r²SCAN, the dopant's effect on the Fermi level differed by a median of 0.006 eV (2% of its depth), and for one in ten by over 0.04 eV (9%). Its effect on the mass differed by under 4% of the mass for nine in ten."], "members": [{"member": "1.56% of the As sites (3.4×10²⁰ cm⁻³)", "r²SCAN": 2.0, "TASK": 2.0, "LAK": 2.0}, {"member": "3.12% of the As sites (6.8×10²⁰ cm⁻³)", "HSE06": 1.0, "r²SCAN": 2.0, "TASK": 2.0, "LAK": 2.0}, {"member": "6.25% of the As sites (1.4×10²¹ cm⁻³)", "HSE06": 0.0, "r²SCAN": 1.0, "TASK": 0.0, "LAK": 1.0}], "agreement": {"margin": 8.0, "all methods": {"on_each_member's_sign": {"agree": 0, "disagree": 0, "too_close_to_tell": 3}, "on_each_pair's_order": {"agree": 0, "disagree": 0, "too_close_to_tell": 3}}, "TASK against r²SCAN": {"on_each_member's_sign": {"agree": 0, "disagree": 0, "too_close_to_tell": 3}, "on_each_pair's_order": {"agree": 0, "disagree": 0, "too_close_to_tell": 3}, "mean_difference": -0.333, "mean_absolute_difference_as_percent_of_the_mean_size": null, "mean_absolute_difference_in_changes_between_members_as_percent_of_their_mean_size": null}, "LAK against r²SCAN": {"on_each_member's_sign": {"agree": 0, "disagree": 0, "too_close_to_tell": 3}, "on_each_pair's_order": {"agree": 0, "disagree": 0, "too_close_to_tell": 3}, "mean_difference": 0.0, "mean_absolute_difference_as_percent_of_the_mean_size": null, "mean_absolute_difference_in_changes_between_members_as_percent_of_their_mean_size": null}, "HSE06 against r²SCAN": {"on_each_member's_sign": {"agree": 0, "disagree": 0, "too_close_to_tell": 2}, "on_each_pair's_order": {"agree": 0, "disagree": 0, "too_close_to_tell": 1}, "mean_difference": -1.0, "mean_absolute_difference_as_percent_of_the_mean_size": null, "mean_absolute_difference_in_changes_between_members_as_percent_of_their_mean_size": null}}}, {"quantity": "the lattice's mean linear strain over the dopants' density, in Å³", "methods_and_checks": ["r²SCAN in VASP 6.6.1 (our patched build): the stress of an ordered supercell, relaxed at the undoped lattice, over the host's stiffness. Against measured lattices, for 17 dopants in Si, Ge, diamond, GaAs, GaSb and two oxides, the median error in the strain over the dopants' density was 0.25 Å³, or 9%, with every sign right, which passed our check. In those oxides, Nb's in SrTiO₃ was 1% too large, and Sn's in In₂O₃ 37% too small. It has no layered host."], "members": [{"member": "1.56% of the As sites (3.4×10²⁰ cm⁻³)", "r²SCAN": -9.42}, {"member": "3.12% of the As sites (6.8×10²⁰ cm⁻³)", "r²SCAN": -9.44}, {"member": "6.25% of the As sites (1.4×10²¹ cm⁻³)", "r²SCAN": -9.37}]}]}